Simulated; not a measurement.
{"formula": "InAlAs2", "space_group": "R3m", "property": "barrier to an ion's migration", "of": {"ion": "Al", "charge": 3, "mechanism": "vacancy", "path": "the easiest"}, "method": {"name": "r²SCAN+rVV10 in a supercell, on paths from nudged elastic bands in the learned potential PET-MAD", "program": "The DFT code, with UPET 0.3.1 and ASE 3.30 for the paths", "known_error": ""}, "notes": ["The barrier is the least energy, above the lowest form of one isolated vacancy, at which the hops that were found join into an endless path. The energy to make the vacancy, its binding to other defects, and zero-point motion are left out.", "The supercell has 64 atoms and repeats every 11.7 Å, with the crystal's lattice held. The vacancy is made by removing Al³⁺, against a uniform background charge, so no polaron goes with it. A real vacancy may take a lower charge than that.", "The potential's own figures and the size corrections come from structures that the learned potential PET-MAD relaxed and DFT didn't. The potential was trained on r²SCAN, and has no notion of charge.", "Each energy has its own size correction, for the strain between the defect and its periodic copies, which the potential finds in a cell of 256 atoms. By a sum over point charges, the charge's interaction with its copies makes the barrier too high by about 1.1 eV divided by the static permittivity, which wasn't calculated.", "The search follows a limited number of forms and hops, and can miss a lower path.", "Fixed settings of the search for hops, unless a run says otherwise: BFGS relaxes the defect's forms to 0.015 eV/Å or for 150 steps, whichever comes first. Each hop is first relaxed halfway along, in up to 5 of the roomiest ways past the atoms in between. Only hops that may bear on a barrier, and a few more, get a band, by one of those ways. Another way gets one only if its middle lies below that band's top, so a lower way can be missed. A band starts with 5 to 9 images between its ends, and has springs of 1 eV/Å² and the improved tangent. FIRE moves it to 0.3 eV/Å or for 25 steps, and then, with its top image climbing and looser limits for the others, to 0.04 eV/Å or for 80 steps. A band that passes a resting place is split there. A top image that hasn't settled is then moved on its own, by BFGS. A hop is given up if its ends relax to other places, if over 0.12 eV/Å is left on its top image, or if an atom jumps over 2.2 Å between images. In a larger cell BFGS relaxes each form and saddle to 0.01 eV/Å or for 110 steps, with a saddle kept from moving along its unstable mode, or along its band if none is found. It counts as lost there if its fastest atom's distance to one of its 4 nearest neighbours changes by over 0.3 Å. Any band still running 120 minutes into the search is stopped, and so is any relaxation at 180 minutes.", "Fixed settings of the denser bands in PET-MAD: up to 12 hops that still have no saddle, and may decide the easiest path or the barrier that was asked for, get such bands from two starts, and keep the lower. Those have 7 to 35 images between their ends, whatever number the run has set, and springs of 5 eV/Å². FIRE moves them whole for up to 250 steps, and only then do their top images climb, by BFGS. They are given up 220 minutes into the search, and in this potential the search's other two limits on time are 180 minutes longer than usual.", "Fixed settings of DFT's correction of a hop: it takes up to 10 quasi-Newton steps, which start from the potential's force constants and move no atom over 0.2 Å. They end once the next is predicted to change the energy by under 0.02 eV, or 0.06 after the last that is allowed, and that change is added. A saddle whose first forces reach 0.15 eV/Å (rms) is also tested by a step off it, if any step is left."], "caution": "The crystal's structure or ground state is in some doubt; see the notes after the results.", "structure": {"cell": {"a": 4.149, "c": 20.368}, "sites": [["In", "3a", 0, 0, 0], ["Al", "3a", 0, 0, 0.4989], ["As", "3a", 0, 0, 0.1293], ["As", "3a", 0, 0, 0.6186]], "relaxed_in": "r²SCAN+rVV10", "starting_structure": "a guess, made by putting other elements into another crystal's structure, and relaxing or resizing it with learned potentials"}, "values": {"barrier_eV": 1.74, "path_crosses_the_crystal": "in the ab plane", "hops_calculated_in_DFT": [{"between": "two Al sites", "length_Å": 4.15, "direction": "along a", "saddle_above_the_lowest_form_eV": 1.74}], "neighbours_of_the_moving_ion": {"at_the_limiting_saddle": "3 As at 2.36 to 2.63 Å, 2 more As at 3.01 to 3.28 Å, 1 In at 3.40 Å and 1 Al at 3.42 Å", "nearest_other_atom_there": "As at 3.80 Å", "nearest_As_there_had_they_not_moved": "2.06 to 2.73 Å", "nearest_As_when_it_is_on_its_lattice_site": "4 at 2.44 to 2.51 Å"}, "size_correction_in_the_barrier_eV": -0.04, "by_the_learned_potential_alone": {"barrier_eV": 1.6, "energies_along_the_limiting_hop_without_size_correction_eV": [0.0, 0.33, 1.3, 1.64, 1.58, 1.46, 1.24, 0.35, 0.0], "limiting_hop_bows_by_Å": 0.8}}, "ground_state": {"method": "r²SCAN+rVV10", "program": "dft", "energy_above_hull_meV_per_atom": 25, "magnetic_order": "none"}, "notes_on_the_results": {"notes": ["On the potential's vacancy and saddle, r²SCAN+rVV10 found forces of 0.16 eV/Å (rms). Relaxing them in r²SCAN+rVV10 moved atoms by up to 0.61 Å. That took 1 step for the vacancy and 5 steps for the saddle.", "No barrier is given for all three directions, since Al's sites don't join up in all three directions by hops of up to 6.3 Å, the longest that the search follows.", "In the supercell the potential has 1.64 eV for the saddle that limits its own easiest path, and on the same structures, with no atom moved, a second potential, PET-OMat, has 1.44 eV.", "The remaining notes are on the crystal's structure and ground state.", "The crystal lies 25 meV per atom above another structure of this formula, one from Alexandria in space group I-42d.", "At its size, the gap in r²SCAN+rVV10 is typically 20 to 40% too narrow, by our tests, and can be under half the real one."]}, "run_times": {"this_property": ["The learned potential PET-MAD, relaxations and nudged elastic bands for a vacancy's hops, then single points of the smaller cell in PET-OMat (63 atoms, at least 1 path, minima and saddles relaxed again with 255 atoms): 2.3 min on 16 vCPUs (AMD EPYC).", "The learned potential PET-MAD, finite-difference Hessian to precondition DFT's steps, 2 runs (63 atoms): 38 s each on 4 vCPUs (Intel Xeon).", "r²SCAN+rVV10 single point, 9 runs (63 atoms, 1 k-point, charged cell): 34 to 52 s each on 4 vCPUs (AMD EPYC), summing to 6.1 min.", "Together these used 66 vCPU-minutes."]}}